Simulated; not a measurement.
{"formula": "LiVO2", "space_group": "C2/m", "property": "sound speeds, the Debye temperature, and rough estimates of the thermal conductivity", "method": {"name": "Christoffel's equation for sound, starting from the crystal as relaxed in r²SCAN+U (U = 1 eV on V)", "program": "dft", "run_in": "r²SCAN+U", "by_quantity": ["Debye temperature, longitudinal speed of sound, transverse speed of sound: r²SCAN+U, from the elastic constants"], "in_general": "The elastic constants, from strained cells in the ground state's own method, give the speeds and the Debye temperature. Cahill's model gives the conductivity of a glass, and Slack's formula a rough one for the crystal, with no scattering calculated and the anharmonicity guessed from Poisson's ratio. In our test on 51 measured crystals, with r²SCAN's elastic constants, Slack's was typically off by a factor of 2.6, either way. The ground state's own program gives the stresses. Our own scripts fit the elastic constants to them, and apply the published formulas."}, "values": {"longitudinal_sound_speed_of_a_polycrystal_in_km/s": 7.56, "shear_sound_speed_of_a_polycrystal_in_km/s": 4.43, "Debye_mean_of_the_sound_speeds_in_km/s": 4.84, "highest_sound_speed_in_any_direction_in_km/s": 9.12, "lowest_sound_speed_in_any_direction_in_km/s": 3.56, "acoustic_impedance_of_a_polycrystal_in_MRayl": 31.6, "Debye_temperature_from_the_elastic_constants_in_K": 694, "least_lattice_thermal_conductivity_at_300_K_by_Cahill's_model_in_W/(m_K)": 1.57, "lattice_thermal_conductivity_at_300_K_by_Slack's_formula_in_W/(m_K)": 31.8}, "structure": {"cell": {"a": 5.087, "b": 2.905, "c": 5.153, "beta": 110.09}, "sites": [["Li", "2a", 0, 0, 0], ["V", "2d", 0, 0.5, 0.5], ["O", "4i", 0.2402, 0, 0.7315]], "relaxed_in": "r²SCAN+U (U = 1 eV on V)", "starting_structure": "a calculated one from the Materials Project"}, "notes_on_the_results": {"notes": ["Sound, from the elastic constants by the DFT code's r²SCAN+U: in a polycrystal 7.56 km/s lengthwise and 4.43 in shear, from a bulk modulus of 130 GPa, a shear modulus of 82.0 GPa and a density of 4.17 g/cm³. Its acoustic impedance is 31.6 MRayl.", "The three waves' speeds in km/s are 8.01, 4.83 and 3.67 along a; 9.12, 4.94 and 3.61 along b; 7.18, 4.15 and 3.88 along c. Over all directions they range from 3.56 to 9.12.", "Debye temperature: 694 K, from a mean speed of 4.84 km/s, which is over the single crystal's directions and weights the slowest waves most.", "Cahill's model gives 1.57 W/(m K) at 300 K for the conductivity that its lattice would have as a glass, which is roughly the least that it could have.", "Slack's formula gives 32 W/(m K) at 300 K, for 4 atoms in the primitive cell and a Grüneisen parameter of 1.45, which is only guessed from Poisson's ratio, 0.24. No scattering of phonons was calculated."]}, "run_times": {"this_calculation": ["r²SCAN+U relaxation in a fixed cell for the elastic constants, 9 runs (8 atoms, 250 k-points, spin-polarised): from 7 s (1 step) to 36 s (4 steps) on 16 vCPUs (AMD EPYC), summing to 1.9 min."]}}